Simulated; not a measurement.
{"formula": "FeRh4CuIn2", "space_group": "P4/mmm", "property": "vacancy", "of": {"defect": "Fe vacancy", "ends_as": "Rh on Fe's site beside a vacancy of Rh", "charge": 0}, "method": {"name": "r²SCAN supercell, relaxed in a fixed cell", "program": "dft", "known_error": "In 25 pure metals the vacancy's energy was 0.3 eV from the measured one on average and up to 1.1 eV off; no alloy or metallic compound was checked, and of magnetic compounds only two oxides, whose O vacancies were 0.3 and 0.9 eV too high."}, "notes": ["It is in a ferromagnetic supercell of 64 atoms that repeats every 10.7 Å.", "In the compound the chemical potential of Fe is at most its element's, and wherever it is lower, the vacancy costs less by as much.", "The remaining notes are on the crystal's structure and ground state.", "r²SCAN puts the magnetic metals Cr, Fe and Co too low in energy beside many of their compounds, so one that has been made can seem unstable, most of all where that element is among its competing phases.", "r²SCAN can give a metal moments that are too large, or that the real one lacks, and can choose the wrong order."], "structure": {"cell": {"a": 4.365, "c": 6.199}, "sites": [["Fe", "1a", 0, 0, 0], ["Rh", "4i", 0, 0.5, 0.2475], ["Cu", "1d", 0.5, 0.5, 0.5], ["In", "1b", 0, 0, 0.5], ["In", "1c", 0.5, 0.5, 0]], "relaxed_in": "r²SCAN", "starting_structure": "a calculated one from the Open Quantum Materials Database"}, "values": {"formation_energy_with_its_atom_put_in_its_element_eV": 1.89, "the_same_with_no_atom_moved_eV": 2.49, "element_as": "ferromagnetic bcc Fe (space group Im-3m)", "change_of_net_moment_muB": -3.1}, "ground_state": {"method": "r²SCAN", "program": "dft", "energy_above_hull_meV_per_atom": 24, "magnetic_order": "ferromagnetic"}, "notes_on_the_results": {"notes": ["Relaxing moves the nearest atoms: 8 Rh by between 2.63 Å inwards and 0.15 Å outwards; 6 In by 0.03 to 0.16 Å inwards. One Rh atom moves into the empty site and leaves its own, so the defect is an antisite beside a vacancy of Rh. The distances that shorten by 0.4 Å or more, to under 3.6 Å, are 3 Rh–Rh from 4.36 to 2.70 Å, 1 Rh–Rh from 5.34 to 2.85 Å and 3 In–Rh from 5.12 to 3.08 Å.", "A learned potential (PET-OMat) gave DFT its first guess. It also pushed the atoms around this vacancy to look for other minima, and the lowest that it reached in that way led DFT to the form that counts. Such a search can miss a still lower one. Also relaxed: the same site from its first guess, 0.39 eV higher (its largest move is In's 0.09 Å). That comparison is only on the relaxation's coarser k-points."]}, "run_times": {"this_property": ["The learned potential PET-OMat, relaxations of a supercell with a vacancy (63 atoms, 1 defect position): 33 s on 16 vCPUs (AMD EPYC).", "r²SCAN relaxation in a fixed cell, 3 runs (3×3×3 k-mesh, spin-polarised, 4 steps): from 55 s (63 atoms) to 3.0 min (64 atoms) on 16 vCPUs, summing to 6.0 min.", "r²SCAN single point, 3 runs (spin-polarised): from 13 s (8 atoms, 1,536 k-points) to 20 min (63 atoms, 192 k-points) on 16 vCPUs, summing to 22 min.", "r²SCAN single point (8 atoms, 216 k-points, spin-polarised): 12 s on 4 vCPUs (Intel Xeon).", "Together these used 7.5 vCPU-hours.", "Its runs, timed or not, include those on the perfect crystal, but not any shared ones behind its element's energy."]}}